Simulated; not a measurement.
{"formula": "Li14MgSi4", "space_group": "I-42d", "property": "effective masses", "method": {"name": "r²SCAN without spin–orbit coupling or phonons, as the bare bands' conductivity masses, averaged over each edge's carriers at 300 K", "program": "The DFT code and BoltzTraP2 26.3.1", "known_error": "In our tests against HSE06 with spin–orbit coupling, r²SCAN's mean masses were 8% off for the electrons of 12 semiconductors and 13% off for the holes of nine, which were mostly too light."}, "notes": ["A carrier's mass is the harmonic mean over directions.", "The distance to the next band is the least at one k-point, among the states within 0.1 eV of the edge.", "Coordinates of k are in the reciprocal axes of the conventional cell."], "caution": "The crystal's structure or ground state is in some doubt; see the notes after the results.", "values": {"electron_mass_mₑ": 0.39, "electron_masses_by_direction_mₑ": {"in the ab plane": 0.34, "along c": 0.56}, "electron_density_of_states_mass_mₑ": 0.92, "effective_density_of_conduction_states_at_300_K_per_cm3": 2.2e+19, "conduction_bottom_at": "near k = (0, 0, 0.56)", "distance_to_the_next_conduction_band_eV": 0.0, "hole_mass_mₑ": 1.0, "hole_masses_by_direction_mₑ": {"in the ab plane": 0.95, "along c": 1.1}, "hole_density_of_states_mass_mₑ": 1.6, "effective_density_of_valence_states_at_300_K_per_cm3": 5.2e+19, "valence_top_at": "Γ", "distance_to_the_next_valence_band_eV": 0.0}, "structure": {"cell": {"a": 10.663, "c": 10.663}, "sites": [["Li", "8d", 0.3759, 0.25, 0.125], ["Li", "16e", 0.0378, 0.6268, 0.0185], ["Li", "16e", 0.0998, 0.6266, 0.6646], ["Li", "16e", 0.155, 0.2165, 1.0001], ["Mg", "4a", 0, 0, 0], ["Si", "16e", 0.0407, 0.704, 0.4176]], "relaxed_in": "r²SCAN", "starting_structure": "a calculated one from the Materials Project"}, "ground_state": {"method": "r²SCAN", "program": "dft", "energy_above_hull_meV_per_atom": 0, "magnetic_order": "none"}, "notes_on_the_results": {"notes": ["Two bands meet at the valence top, to within 5 meV.", "The remaining notes are on the crystal's structure and ground state.", "In r²SCAN, a gap as narrow as this crystal's is often half the real one, or less."]}, "run_times": {"this_property": ["r²SCAN single point with band energies, 6 runs (38 atoms, 32 k-points): from 9 s (bands at 17 k-points) to 67 s (bands at 320 k-points) on 16 vCPUs, summing to 4.5 min.", "BoltzTraP2, band interpolation and Boltzmann transport (38 atoms, 10 bands, 576 irreducible k-points): 9 s on 4 vCPUs (AMD EPYC).", "Together these used 72 vCPU-minutes."]}}